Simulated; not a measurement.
{"series": "Ions by the loss of H from MH(tBu)2, in the gas", "what_changes": "the central atom, M", "about": "These values are gathered from the members' own records, and the series may have further members that aren't given here. A pair of members is compared in the methods that have both. The methods disagree on it if two put it in opposite orders, each by more than any stated margin, and it's otherwise too close to tell if one is within that margin. Signs are counted likewise. A percentage is null where the mean size is within the margin. Agreement between methods doesn't show that they're right.", "quantities": [{"quantity": "the threshold at 0 K of dissociative attachment, with the electron on what is lost, in eV", "methods_and_checks": ["A threshold is the least energy that an electron has to bring for the parts at rest, with no barrier or resonance calculated, and a negative one means that the step gives out energy. Single points in PySCF, in a triple-zeta basis with diffuse functions (quadruple zeta for CCSD(T)), on ωB97X-D3(BJ) structures, with a shared spin–orbit shift and, unless the value is vertical, zero-point energy. A member may never have been made. Each ion has the lowest form that any start reached. Other isomers weren't searched for, and may lie lower. Thresholds of attachment aren't checked against measurements."], "members": [{"member": "e⁻ + ScH(tBu)2 → Sc(tBu)2 + H⁻", "note": "ScH(tBu)2 has 1 further Sc–H contact at a bonding distance (2.30 Å) and 1 further Sc–C contact at a bonding distance (2.42 Å).", "ωB97M-V": 2.55, "PBE0-D3(BJ)": 2.51, "r²SCAN-D4": 2.44, "B2GP-PLYP-D3(BJ)": 2.69}, {"member": "e⁻ + YH(tBu)2 → Y(tBu)2 + H⁻", "note": "YH(tBu)2 has 2 further Y–C contacts at a bonding distance (2.69, 2.72 Å) and 2 further Y–H contacts at a bonding distance (2.40, 2.41 Å). Y(tBu)2 has 2 further Y–C contacts at a bonding distance (2.78 Å) and 4 further Y–H contacts at a bonding distance (2.49, 2.54 Å).", "ωB97M-V": 2.42, "PBE0-D3(BJ)": 2.33, "r²SCAN-D4": 2.26, "B2GP-PLYP-D3(BJ)": 2.49}, {"member": "e⁻ + LaH(tBu)2 → La(tBu)2 + H⁻", "note": "LaH(tBu)2 has 2 further La–C contacts at a bonding distance (2.88, 2.90 Å) and 2 further La–H contacts at a bonding distance (2.54, 2.55 Å). La(tBu)2 has 2 further La–C contacts at a bonding distance (2.90 Å) and 4 further La–H contacts at a bonding distance (2.60, 2.67 Å).", "ωB97M-V": 2.27, "PBE0-D3(BJ)": 2.2, "r²SCAN-D4": 2.1, "B2GP-PLYP-D3(BJ)": 2.3}, {"member": "e⁻ + BH(tBu)2 → B(tBu)2 + H⁻", "ωB97M-V": 3.68, "PBE0-D3(BJ)": 3.61, "r²SCAN-D4": 3.49, "B2GP-PLYP-D3(BJ)": 3.8, "CCSD(T)": 3.66}, {"member": "e⁻ + SbH(tBu)2 → Sb(tBu)2 + H⁻", "ωB97M-V": 2.07, "PBE0-D3(BJ)": 2.16, "r²SCAN-D4": 2.08, "B2GP-PLYP-D3(BJ)": 2.25, "CCSD(T)": 2.11}], "agreement": {"margin": 0.05, "all methods": {"on_each_member's_sign": {"agree": 5, "disagree": 0}, "on_each_pair's_order": {"agree": 9, "disagree": 0, "too_close_to_tell": 1}}, "PBE0-D3(BJ) against ωB97M-V": {"on_each_member's_sign": {"agree": 5, "disagree": 0}, "on_each_pair's_order": {"agree": 9, "disagree": 0, "too_close_to_tell": 1}, "mean_difference": -0.036, "mean_absolute_difference_as_percent_of_the_mean_size": 2.8, "mean_absolute_difference_in_changes_between_members_as_percent_of_their_mean_size": 11.1}, "r²SCAN-D4 against ωB97M-V": {"on_each_member's_sign": {"agree": 5, "disagree": 0}, "on_each_pair's_order": {"agree": 9, "disagree": 0, "too_close_to_tell": 1}, "mean_difference": -0.124, "mean_absolute_difference_as_percent_of_the_mean_size": 4.9, "mean_absolute_difference_in_changes_between_members_as_percent_of_their_mean_size": 13.1}, "B2GP-PLYP-D3(BJ) against ωB97M-V": {"on_each_member's_sign": {"agree": 5, "disagree": 0}, "on_each_pair's_order": {"agree": 9, "disagree": 0, "too_close_to_tell": 1}, "mean_difference": 0.108, "mean_absolute_difference_as_percent_of_the_mean_size": 4.2, "mean_absolute_difference_in_changes_between_members_as_percent_of_their_mean_size": 10.6}, "CCSD(T) against ωB97M-V": {"on_each_member's_sign": {"agree": 2, "disagree": 0}, "on_each_pair's_order": {"agree": 1, "disagree": 0}, "mean_difference": 0.01, "mean_absolute_difference_as_percent_of_the_mean_size": 1.0, "mean_absolute_difference_in_changes_between_members_as_percent_of_their_mean_size": 3.7}}}, {"quantity": "the threshold at 0 K of dissociative ionisation, in eV", "methods_and_checks": ["A threshold is the least energy that an electron has to bring for the parts at rest, with no barrier or resonance calculated, and a negative one means that the step gives out energy. Single points in PySCF, in a triple-zeta basis with diffuse functions (quadruple zeta for CCSD(T)), on ωB97X-D3(BJ) structures, with a shared spin–orbit shift and, unless the value is vertical, zero-point energy. A member may never have been made. Each ion has the lowest form that any start reached. Other isomers weren't searched for, and may lie lower. The check that follows covers only the members that are marked as within it. On 16 measured thresholds of dissociative ionisation (of halomethanes, three hydrides and three carbonyls), ωB97M-V is off by a mean of 0.25 eV (2.1%), which passes the limit of 3% that was set beforehand, as do its trends."], "members": [{"member": "e⁻ + ScH(tBu)2 → Sc(tBu)2⁺ + H + 2 e⁻", "note": "ScH(tBu)2 has 1 further Sc–H contact at a bonding distance (2.30 Å) and 1 further Sc–C contact at a bonding distance (2.42 Å).", "ωB97M-V": 8.11, "PBE0-D3(BJ)": 7.87, "r²SCAN-D4": 7.89, "B2GP-PLYP-D3(BJ)": 8.0}, {"member": "e⁻ + YH(tBu)2 → Y(tBu)2⁺ + H + 2 e⁻", "note": "YH(tBu)2 has 2 further Y–C contacts at a bonding distance (2.69, 2.72 Å) and 2 further Y–H contacts at a bonding distance (2.40, 2.41 Å).", "ωB97M-V": 8.01, "PBE0-D3(BJ)": 7.76, "r²SCAN-D4": 7.8, "B2GP-PLYP-D3(BJ)": 7.85}, {"member": "e⁻ + LaH(tBu)2 → La(tBu)2⁺ + H + 2 e⁻", "note": "LaH(tBu)2 has 2 further La–C contacts at a bonding distance (2.88, 2.90 Å) and 2 further La–H contacts at a bonding distance (2.54, 2.55 Å).", "ωB97M-V": 7.46, "PBE0-D3(BJ)": 7.3, "r²SCAN-D4": 7.34, "B2GP-PLYP-D3(BJ)": 7.31}, {"member": "e⁻ + BH(tBu)2 → B(tBu)2⁺ + H + 2 e⁻", "ωB97M-V": 9.81, "PBE0-D3(BJ)": 9.7, "r²SCAN-D4": 9.73, "B2GP-PLYP-D3(BJ)": 9.74, "CCSD(T)": 9.94}, {"member": "e⁻ + SbH(tBu)2 → Sb(tBu)2⁺ + H + 2 e⁻", "ωB97M-V": 9.8, "PBE0-D3(BJ)": 9.66, "r²SCAN-D4": 9.76, "B2GP-PLYP-D3(BJ)": 9.74, "CCSD(T)": 9.89}], "agreement": {"margin": 0.05, "all methods": {"on_each_member's_sign": {"agree": 5, "disagree": 0}, "on_each_pair's_order": {"agree": 9, "disagree": 0, "too_close_to_tell": 1}}, "PBE0-D3(BJ) against ωB97M-V": {"on_each_member's_sign": {"agree": 5, "disagree": 0}, "on_each_pair's_order": {"agree": 9, "disagree": 0, "too_close_to_tell": 1}, "mean_difference": -0.18, "mean_absolute_difference_as_percent_of_the_mean_size": 2.1, "mean_absolute_difference_in_changes_between_members_as_percent_of_their_mean_size": 5.9}, "r²SCAN-D4 against ωB97M-V": {"on_each_member's_sign": {"agree": 5, "disagree": 0}, "on_each_pair's_order": {"agree": 9, "disagree": 0, "too_close_to_tell": 1}, "mean_difference": -0.134, "mean_absolute_difference_as_percent_of_the_mean_size": 1.6, "mean_absolute_difference_in_changes_between_members_as_percent_of_their_mean_size": 7.6}, "B2GP-PLYP-D3(BJ) against ωB97M-V": {"on_each_member's_sign": {"agree": 5, "disagree": 0}, "on_each_pair's_order": {"agree": 9, "disagree": 0, "too_close_to_tell": 1}, "mean_difference": -0.11, "mean_absolute_difference_as_percent_of_the_mean_size": 1.3, "mean_absolute_difference_in_changes_between_members_as_percent_of_their_mean_size": 4.3}, "CCSD(T) against ωB97M-V": {"on_each_member's_sign": {"agree": 2, "disagree": 0}, "on_each_pair's_order": {"agree": 0, "disagree": 0, "too_close_to_tell": 1}, "mean_difference": 0.11, "mean_absolute_difference_as_percent_of_the_mean_size": 1.1, "mean_absolute_difference_in_changes_between_members_as_percent_of_their_mean_size": null}}}, {"quantity": "the threshold at 0 K of dissociative attachment, with the electron on what remains, in eV", "methods_and_checks": ["A threshold is the least energy that an electron has to bring for the parts at rest, with no barrier or resonance calculated, and a negative one means that the step gives out energy. Single points in PySCF, in a triple-zeta basis with diffuse functions (quadruple zeta for CCSD(T)), on ωB97X-D3(BJ) structures, with a shared spin–orbit shift and, unless the value is vertical, zero-point energy. A member may never have been made. Each ion has the lowest form that any start reached. Other isomers weren't searched for, and may lie lower. Thresholds of attachment aren't checked against measurements."], "members": [{"member": "e⁻ + ScH(tBu)2 → Sc(tBu)2⁻ + H", "note": "ScH(tBu)2 has 1 further Sc–H contact at a bonding distance (2.30 Å) and 1 further Sc–C contact at a bonding distance (2.42 Å).", "ωB97M-V": 2.55, "PBE0-D3(BJ)": 2.44, "r²SCAN-D4": 2.48, "B2GP-PLYP-D3(BJ)": 2.44}, {"member": "e⁻ + YH(tBu)2 → Y(tBu)2⁻ (rearranged) + H", "note": "YH(tBu)2 has 2 further Y–C contacts at a bonding distance (2.69, 2.72 Å) and 2 further Y–H contacts at a bonding distance (2.40, 2.41 Å). Y(tBu)2⁻ has 2 stretched or broken Y–H bonds (3.14, 3.15 Å). So this value isn't comparable with an intact ion's.", "ωB97M-V": 2.33, "PBE0-D3(BJ)": 2.2, "r²SCAN-D4": 2.31, "B2GP-PLYP-D3(BJ)": 2.16}, {"member": "e⁻ + LaH(tBu)2 → La(tBu)2⁻ + H", "note": "LaH(tBu)2 has 2 further La–C contacts at a bonding distance (2.88, 2.90 Å) and 2 further La–H contacts at a bonding distance (2.54, 2.55 Å).", "ωB97M-V": 2.41, "PBE0-D3(BJ)": 2.24, "r²SCAN-D4": 2.3, "B2GP-PLYP-D3(BJ)": 2.18}, {"member": "e⁻ + BH(tBu)2 → B(tBu)2⁻ + H", "note": "The methods disagree on the spin of B(tBu)2⁻: the triplet is lower in PBE0-D3(BJ) and r²SCAN-D4, by up to 0.18 eV. The relaxed B(tBu)2⁻ is taken as the singlet in every method.", "ωB97M-V": 4.32, "PBE0-D3(BJ)": 4.3, "r²SCAN-D4": 4.28, "B2GP-PLYP-D3(BJ)": 4.34, "CCSD(T)": 4.2}, {"member": "e⁻ + SbH(tBu)2 → Sb(tBu)2⁻ + H", "ωB97M-V": 1.68, "PBE0-D3(BJ)": 1.68, "r²SCAN-D4": 1.67, "B2GP-PLYP-D3(BJ)": 1.66, "CCSD(T)": 1.61}], "agreement": {"margin": 0.05, "all methods": {"on_each_member's_sign": {"agree": 5, "disagree": 0}, "on_each_pair's_order": {"agree": 9, "disagree": 0, "too_close_to_tell": 1}}, "PBE0-D3(BJ) against ωB97M-V": {"on_each_member's_sign": {"agree": 5, "disagree": 0}, "on_each_pair's_order": {"agree": 9, "disagree": 0, "too_close_to_tell": 1}, "mean_difference": -0.086, "mean_absolute_difference_as_percent_of_the_mean_size": 3.2, "mean_absolute_difference_in_changes_between_members_as_percent_of_their_mean_size": 8.2}, "r²SCAN-D4 against ωB97M-V": {"on_each_member's_sign": {"agree": 5, "disagree": 0}, "on_each_pair's_order": {"agree": 9, "disagree": 0, "too_close_to_tell": 1}, "mean_difference": -0.05, "mean_absolute_difference_as_percent_of_the_mean_size": 1.9, "mean_absolute_difference_in_changes_between_members_as_percent_of_their_mean_size": 4.5}, "B2GP-PLYP-D3(BJ) against ωB97M-V": {"on_each_member's_sign": {"agree": 5, "disagree": 0}, "on_each_pair's_order": {"agree": 9, "disagree": 0, "too_close_to_tell": 1}, "mean_difference": -0.102, "mean_absolute_difference_as_percent_of_the_mean_size": 4.1, "mean_absolute_difference_in_changes_between_members_as_percent_of_their_mean_size": 11.8}, "CCSD(T) against ωB97M-V": {"on_each_member's_sign": {"agree": 2, "disagree": 0}, "on_each_pair's_order": {"agree": 1, "disagree": 0}, "mean_difference": -0.095, "mean_absolute_difference_as_percent_of_the_mean_size": 3.2, "mean_absolute_difference_in_changes_between_members_as_percent_of_their_mean_size": 1.9}}}]}